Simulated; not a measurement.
{"material": "amorphous Hf₈₈Mg₁₂ oxide", "nominal_atomic_percent": {"Hf": 30.56, "Mg": 4.17, "O": 65.28}, "how_its_cells_were_made": "The learned potential PET-MAD-S 1.6 cooled 6 melts of about 99 atoms (starting temperature 4300 to 4500 K) at 96 to 890 K/ps, with its pressure corrected to DFT's, to 45% of their starting temperature, and then to 300 K in a few ps. VASP, in r²SCAN+rVV10 without spin, then relaxed each glass's atoms and volume at 0 K. Springs kept the hot anions from pairing. So fast a quench leaves more disorder than a real glass has, and the composition may really crystallise or unmix.", "cell": "Number 3 of 6. One cell's values scatter about the glass's.", "atoms_in_the_cell": {"Hf": 30, "Mg": 4, "O": 64}, "structure": {"method": "A learned potential's quench, last relaxed in r²SCAN+rVV10 by our DFT code.", "cubic_cell_side_angstrom": 10.689, "positions_angstrom": {"Hf": [[2.5, 3.41, 9.32], [0.42, 0.99, 6.0], [4.0, 3.52, 2.31], [7.43, 8.08, 9.15], [7.32, 4.06, 3.63], [5.86, 1.42, 4.86], [5.17, 6.53, 3.47], [3.28, 0.63, 7.77], [1.34, 0.82, 2.77], [0.72, 4.0, 1.14], [4.2, 8.5, 8.77], [9.5, 9.73, 0.55], [2.11, 6.2, 6.88], [6.03, 3.65, 9.44], [10.26, 9.15, 4.26], [1.94, 8.8, 0.36], [0.14, 9.34, 8.18], [3.31, 9.21, 5.1], [8.48, 3.78, 6.7], [0.15, 3.67, 4.25], [8.2, 5.11, 0.63], [7.12, 1.84, 1.09], [1.81, 6.76, 3.44], [5.01, 9.26, 2.17], [6.64, 8.82, 5.38], [9.62, 2.06, 9.31], [6.65, 0.56, 7.98], [3.02, 3.4, 5.66], [10.18, 5.76, 8.67], [5.59, 6.15, 6.9]], "Mg": [[7.95, 7.87, 2.3], [4.66, 6.19, 10.61], [9.0, 6.47, 5.09], [4.28, 1.01, 0.5]], "O": [[6.7, 2.0, 3.14], [5.65, 7.03, 9.05], [4.2, 4.44, 9.27], [5.65, 4.65, 2.71], [6.15, 1.58, 9.63], [10.24, 5.2, 0.12], [9.7, 3.82, 8.4], [8.82, 9.54, 8.66], [7.07, 2.96, 5.42], [8.3, 3.46, 1.94], [2.2, 7.55, 5.4], [5.23, 7.31, 1.51], [3.58, 9.88, 0.88], [0.78, 5.03, 2.87], [8.01, 5.97, 2.43], [6.04, 0.12, 1.37], [3.63, 8.07, 3.32], [1.48, 4.76, 5.46], [8.19, 1.84, 7.83], [8.5, 8.37, 4.89], [4.9, 10.3, 4.19], [0.57, 7.34, 7.75], [6.44, 8.32, 3.39], [1.42, 7.55, 1.72], [3.38, 5.35, 3.36], [3.04, 1.7, 2.13], [7.97, 3.25, 10.24], [10.55, 9.69, 6.23], [9.35, 9.24, 2.44], [8.83, 0.9, 0.19], [5.96, 9.63, 9.05], [3.33, 1.57, 9.57], [0.21, 2.56, 2.45], [4.3, 9.64, 7.0], [2.68, 4.15, 0.77], [0.75, 10.49, 1.15], [9.22, 5.7, 6.89], [1.48, 4.99, 8.45], [2.33, 9.67, 8.81], [8.46, 6.4, 9.52], [0.69, 2.73, 10.2], [2.42, 2.53, 7.36], [0.1, 8.63, 10.13], [6.67, 4.52, 7.71], [6.58, 5.74, 4.97], [4.33, 2.71, 4.33], [6.99, 7.74, 7.05], [0.15, 0.78, 8.15], [2.3, 0.17, 6.09], [1.7, 9.75, 3.79], [4.95, 7.6, 5.37], [5.26, 2.79, 0.88], [10.11, 2.72, 5.99], [10.67, 7.18, 4.2], [5.06, 1.51, 7.01], [3.19, 7.49, 10.19], [10.36, 0.56, 4.16], [6.32, 5.13, 0.05], [6.98, 0.03, 5.95], [3.74, 7.06, 7.54], [9.05, 4.53, 4.62], [7.89, 8.5, 0.41], [3.95, 4.97, 6.35], [1.61, 2.23, 4.62]]}}, "density": {"method": "The volume that VASP's r²SCAN+rVV10 gave after the learned potential's quench.", "known_error": "It was 4% from the measured density (root mean square) in 45 oxide glasses and dense films.", "g_per_cm3": 8.8}, "thermal_conductivity": {"method": "Calculated by the harmonic theory of Allen and Feldman, in r²SCAN+rVV10 without spin, by our plane-wave PAW DFT code. That relaxed the cell's atoms again at its volume, to 0.003 eV/Å, and found its force constants by perturbation theory, at 500 eV and Γ. They were interpolated to 4×4×4 wavevectors, with the long-ranged forces of the Born charges. A mode's diffusivity sums its couplings to the others by the heat flux, and we gave that sum's delta function a Gaussian's standard deviation of 1.1 meV, which is four spacings of the lower half of the modes. The modes have Bose–Einstein statistics, and the structure is frozen at every temperature. Anharmonicity, the long free paths of sound waves, any electrons' heat and a film's interfaces are left out.", "known_error": "It usually reads low, and it failed its check on films. For about 55 bulk oxide glasses at room temperature, it gave a median 0.8 of the measured value, and 0.65 to 1.1 for eight in ten. About a quarter of those were measured as diffusivities, which we multiplied by our own heat capacities. For 19 oxide and nitride films the median was 0.8 too, but that range was 0.5 to 1.6, and it predicted the changes between one laboratory's films no better than assuming none. In–Zn and In–Ga–Zn oxides read 0.45 to 0.75, and no oxide of Hf or Zr could be checked. Other temperatures are nearly unchecked, and the cold values can be much lower still, as Si₃N₄'s was at 100 K.", "cautions": ["Some of these results are doubtful; see the notes after them."], "at_300_k_w_per_m_k": 0.825, "along_x_y_and_z_at_300_k_w_per_m_k": [0.789, 0.833, 0.854], "by_temperature_w_per_m_k": {"100 K": 0.402, "150 K": 0.557, "200 K": 0.676, "250 K": 0.763, "300 K": 0.825, "400 K": 0.903, "500 K": 0.947, "600 K": 0.973}, "notes_on_the_results": {"cautions": ["In this cell, some interpolated modes away from Γ are imaginary, and are left out."]}}, "dielectric_response": {"method": "Perturbation theory in r²SCAN+rVV10 by our DFT code, on a shifted 2×2×2 mesh, with the ions' part from the harmonic modes at Γ. One soft mode can dominate that part in a cell.", "known_error": "These weren't themselves checked against measurements. In 356 oxide cells both constants were a median 2% above those of a method in VASP, whose static constant erred by about 25% against measured oxides. That one was 1.6 to 1.8 times too high for five of nine films with much La or Zr, and only 0.4 to 0.6 of the four highest measured constants, those of Nb₂O₅, SrTa₂O₆, LaLuO₃ and a bismuth borate.", "electronic_dielectric_constant": 4.19, "static_dielectric_constant": 18.0, "mean_born_charges_e": {"Hf": 4.96, "Mg": 2.22, "O": -2.47}}, "notes_on_the_results": {"remarks": ["2 of the 6 melts showed Bragg peaks at first, and ended amorphous only when cooled again, faster."]}, "run_times": ["r²SCAN+rVV10 relaxation, perturbation theory with a field and Allen–Feldman sums in our DFT code (98 atoms): 898 s on 16 vCPUs (AMD EPYC)."]}